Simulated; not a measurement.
{"formula": "SrPt2", "space_group": "Fd-3m", "property": "shifts of the vibrations at Γ with pressure", "method": {"name": "harmonic modes at Γ, from force constants by perturbation theory in r²SCAN, in cells with 2% less and more volume, with the shape and atoms relaxed", "program": "The DFT code, with our own scripts for the modes and their slopes", "known_error": "In our only test on a metal, Sb, the slope was nearly twice the measured one, while in 14 insulators without moments, half of 62 measured slopes, all under 10 cm⁻¹ per GPa, were met within 0.4."}, "notes": ["A Grüneisen parameter is −d ln ν/d ln V, and a slope is that times the frequency over the bulk modulus, both at zero pressure and 0 K.", "In our tests, two codes' Grüneisen parameters differed by up to 0.15 for lines above 170 cm⁻¹, and mostly by up to 0.4 for those from 90 to 150, and none under 90 was compared. For a line near 90 cm⁻¹ that pressure softens fast, they were −5.9 and −4.4.", "In our tests on 20 non-magnetic metals in r²SCAN, 1.5 times the k-points along each axis changed the highest line's Grüneisen parameter by 3% or less in 18, and by 10 and 14% in the other two.", "The k-points can move a metal's low modes far: in our tests a denser mesh raised one by half in one metal, and made a large imaginary one real in another.", "The values leave out spin–orbit coupling."], "caution": "Some of these results are doubtful; see the notes after them.", "structure": {"origin_choice": 2, "cell": {"a": 7.821}, "sites": [["Sr", "8a", 0.125, 0.125, 0.125], ["Pt", "16d", 0.5, 0.5, 0.5]], "relaxed_in": "r²SCAN", "starting_structure": "a calculated one from the Materials Project"}, "values": {"highest_mode_slope_cm-1_per_GPa": 4.1, "highest_mode_gruneisen_parameter": 2.78, "least_gruneisen_parameter_of_modes_from_50_cm-1": 1.1, "modes": [{"frequency_cm-1": 86, "symmetry": "T2u", "allowed_in": "neither Raman nor infrared", "gruneisen_parameter": 1.1, "slope_cm-1_per_GPa": 0.7, "kinetic_energy_and_motion": "Pt 100%"}, {"frequency_cm-1": 108, "symmetry": "T1u", "allowed_in": "infrared", "gruneisen_parameter": 2.4, "slope_cm-1_per_GPa": 2.0, "kinetic_energy_and_motion": "Sr 67%, Pt 33%"}, {"frequency_cm-1": 120, "symmetry": "Eu", "allowed_in": "neither Raman nor infrared", "gruneisen_parameter": 2.3, "slope_cm-1_per_GPa": 2.2, "kinetic_energy_and_motion": "Pt 100%"}, {"frequency_cm-1": 150, "symmetry": "T2g", "allowed_in": "Raman", "gruneisen_parameter": 1.3, "slope_cm-1_per_GPa": 1.5, "kinetic_energy_and_motion": "Sr 100%"}, {"frequency_cm-1": 151, "symmetry": "T1u", "allowed_in": "infrared", "gruneisen_parameter": 2.6, "slope_cm-1_per_GPa": 3.0, "kinetic_energy_and_motion": "Pt 85%"}, {"frequency_cm-1": 190, "symmetry": "A2u", "allowed_in": "neither Raman nor infrared", "gruneisen_parameter": 2.78, "slope_cm-1_per_GPa": 4.1, "kinetic_energy_and_motion": "Pt 100%"}], "bulk_modulus_GPa": 130}, "ground_state": {"method": "r²SCAN", "program": "dft", "energy_above_hull_meV_per_atom": 0, "magnetic_order": "none"}, "notes_on_the_results": {"notes": ["If it's really a metal, free electrons largely hide the infrared lines.", "A separate calculation of its harmonic spectrum, by frozen waves, found no imaginary mode at its own wavevectors."]}, "run_times": {"this_property": ["r²SCAN relaxation in a fixed cell, 3 runs (6 atoms, 9×9×9 k-mesh, 1 step): 7 to 8 s each on 4 vCPUs (AMD EPYC), summing to 23 s.", "r²SCAN DFPT Γ-point phonons with their ground state, 3 runs (6 atoms, 9×9×9 k-mesh): 2.0 to 2.5 min each on 16 vCPUs (AMD EPYC), summing to 7.0 min.", "Together these used 1.9 vCPU-hours."]}}